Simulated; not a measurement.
{"formula": "Ba6Sn2P", "space_group": "P2_1/c", "property": "band gap and magnetic moments under pressure", "method": {"name": "r²SCAN, from cells of slightly less and more volume with the shape and atoms relaxed, at 0 K", "program": "dft", "known_error": "In our tests of r²SCAN on nine mostly stiff crystals without moments, the gap's dE/d ln V was on average 1.0 eV from the measured one and its dE/dP 7 meV per GPa, though a soft crystal's error per GPa can be many times that, and those tests say nothing of a magnet's slopes."}, "notes": ["The slopes leave out spin–orbit coupling, which can change them.", "The remaining notes are on the crystal's structure and ground state.", "r²SCAN can choose the wrong magnetic order, or give one to a crystal that really has none."], "caution": "The crystal's structure or ground state is in some doubt; see the notes after the results.", "values": {"gap_slope_with_pressure_meV_per_GPa": 79.9, "gap_slope_with_log_volume_eV": -1.31, "least_direct_gap_slope_with_log_volume_eV": -1.5, "log_moment_slope_with_log_volume": 0.23, "hydrostatic_bulk_modulus_GPa": 16.4}, "structure": {"cell": {"a": 8.094, "b": 8.958, "c": 14.214, "beta": 124.48}, "sites": [["Ba", "4e", 0.1412, 0.0397, 0.2501], ["Ba", "4e", 0.2302, 0.6945, 0.0552], ["Ba", "4e", 0.3739, 0.1777, 0.0614], ["Sn", "4e", 0.2729, 0.085, 0.7461], ["P", "2a", 0, 0, 0]], "relaxed_in": "r²SCAN", "starting_structure": "a calculated one from the Alexandria database"}, "ground_state": {"method": "r²SCAN", "program": "dft", "energy_above_hull_meV_per_atom": 40, "band_gap_eV": 0.28, "band_gap_with_spin_orbit_eV": 0.27, "magnetic_order": "ferromagnetic", "kind_of_order_is_decided_in_this_method": false}, "notes_on_the_results": {"notes": ["With 1% less and more volume (steps of 0.01 in ln V), and the shape and atoms relaxed, in the same magnetic order, the pressure changes by +0.17 and −0.16 GPa, which is a bulk modulus of 16.4 GPa. Each 1% of volume changes a by 0.35%, b by 0.33% and c by 0.34%, and the angles too.", "The r²SCAN gap changes by +13 meV when squeezed and by −13 meV when stretched, so dE/d ln V is −1.31 eV and dE/dP is 79.9 meV per GPa.", "The least direct gap changes by +15 meV when squeezed and by −15 meV when stretched, so its dE/d ln V is −1.50 eV and its dE/dP is 91.6 meV per GPa.", "The integral of the spin density's size, which is 0.12 μB per atom, changes by −0.23% when squeezed and by +0.23% when stretched, so d ln m/d ln V is 0.23. The net moment doesn't change.", "The remaining notes are on the crystal's structure and ground state.", "The magnetic order is undecided, since a rougher run with opposed spins, which are slight within the atomic spheres, ended near or below parallel spins and wasn't followed up.", "In r²SCAN, a gap as narrow as this crystal's is often half the real one, or less."]}, "run_times": {"this_property": ["r²SCAN relaxation in a fixed cell, 9 runs (18 atoms, 54 k-points, spin-polarised): from 23 s (1 step) to 5.4 min (4 steps) on 16 vCPUs, summing to 19 min.", "r²SCAN single point with band energies, 3 runs (18 atoms, 54 k-points, bands at 82 k-points, spin-polarised): 80 s to 2.1 min each on 16 vCPUs (Intel Xeon), summing to 5.0 min.", "Together these used 6.4 vCPU-hours."]}}